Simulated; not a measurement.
{"material": "amorphous C₆₁N₂₂Si₁₇ at 3.055 g/cm³", "family": "covalent amorphous films", "design": {"base": "C", "second": "N", "second_percent": 22, "third": "Si", "third_percent": 17, "fourth": null, "fourth_percent": 0, "packing": 94}, "nominal_atomic_percent": {"C": 61.0, "N": 22.0, "Si": 17.0}, "method": "One cell of this glass, which learned potentials quenched from the melt and DFT then relaxed. One cell's values scatter about the glass's. Springs hindered gas molecules from forming while it was hot, and where there is Si they also hinder any O from bonding to C or H. The density is an input. So fast a quench leaves far more dangling bonds than a real film has, and the composition may really crystallise or unmix. VASP then calculated the cells in r²SCAN+rVV10 at one k-point, without spin. A cell counts as relaxed if no force is over 0.15 eV/Å. A learned potential proposes how the ions follow a strain or a field, and directions in which it slides are pinned. That can leave one cell's modulus a fifth too high. The moduli are Voigt's averages, an upper bound. Neighbours are counted within 0.4 Å of the sum of their covalent radii but not across four-membered rings, and their means are over the atoms other than hydrogen. The mean bond length averages each kind of bond's median, and leaves out bonds to hydrogen. The formation energy is from the elements' crystals and molecules, whose runs had their own cutoff and k-meshes, with no correction. The electrons' responses are plain r²SCAN's. The spectrum is of independent electrons on a finer mesh, with the empty bands raised by HSE06's shift. The index is at 633 nm, from ε∞ in a finite field, with that spectrum's dispersion. A defect's absorption can pull a cell's index below √ε∞.", "check_against_measurements": {"summary": "Against measurements on deposited films, at their measured densities, this method's mean error, and its root-mean-square error in a change, were: Young's modulus 15% high and 31% (9 cases, and 4 with no value); index 31% high and 76% (10 cases, and 7 with no value); dielectric constant κ 4% low and 23% (13 cases, and 1 with no value). Over amorphous materials of all sorts, they were 1% high and 2% for 50 bond lengths, and 1% high and 13% for 53 coordination numbers. The index did no better than predicting no change. No formation energy or thermal conductivity was compared.", "properties": {"Young's modulus": {"bar": "missed, with an error in a change of 31%, against a bar of 22% and 143% for predicting no change", "least_change_taken_as_resolved": "37%"}, "dielectric constant κ": {"bar": "missed, with an error in a change of 23%, against a bar of 15% and 40% for predicting no change", "least_change_taken_as_resolved": "27%"}, "mean bond length": {"bar": "missed, with an error in a change of 2.7% among films, against a bar of 2% and 22% for predicting no change", "least_change_taken_as_resolved": "4%"}, "mean coordination number": {"bar": "missed, with an error in a change of 13% (15% among films), against a bar of 10% and 69% for predicting no change", "least_change_taken_as_resolved": "17%"}}, "failed": {"refractive index": "an error in a change of 76%, against a bar of 3.5% and 18% for predicting no change"}}, "caution": "Some of these results are doubtful; see the notes after them.", "atoms_in_the_cell": {"C": 61, "N": 22, "Si": 17}, "density_g_per_cm3": 3.055, "youngs_modulus_gpa": 384.867, "mean_coordination": 3.38, "mean_bond_length_angstrom": 1.576, "formation_energy_ev_per_atom": 0.065, "pressure_gpa": 11.666, "bulk_modulus_gpa": 264.617, "shear_modulus_gpa": 153.017, "failures": [], "structure_from_the_learned_potential": {"cubic_cell_side_angstrom": 9.38, "positions_angstrom": {"C": [[1.456, 7.471, 2.57], [7.013, 7.292, 5.421], [7.2, 3.181, 2.731], [4.081, 5.179, 5.021], [0.777, 8.46, 3.314], [4.08, 5.532, 8.953], [3.051, 6.677, 6.943], [8.922, 3.463, 6.033], [5.37, 5.676, 8.305], [8.317, 6.538, 3.26], [1.491, 7.228, 1.051], [3.09, 5.971, 5.608], [5.526, 6.795, 7.35], [5.987, 3.406, 3.634], [7.249, 3.297, 6.056], [1.409, 7.614, 5.487], [0.705, 8.556, 4.717], [6.299, 3.938, 5.029], [8.989, 6.341, 7.121], [5.402, 4.464, 7.11], [0.746, 6.672, 8.011], [9.246, 4.419, 3.913], [1.523, 5.688, 0.853], [2.993, 6.095, 8.315], [4.852, 7.533, 2.329], [7.853, 8.432, 1.375], [7.799, 6.574, 7.691], [6.592, 3.723, 7.29], [8.326, 2.31, 2.991], [1.639, 5.593, 8.667], [8.071, 6.726, 4.758], [2.89, 5.476, 2.879], [0.127, 2.973, 3.698], [2.182, 6.673, 4.795], [9.112, 5.394, 2.937], [6.451, 5.567, 9.316], [3.94, 4.999, 0.858], [9.169, 4.706, 5.255], [0.209, 7.376, 0.114], [8.256, 0.934, 2.683], [8.637, 6.393, 0.795], [6.323, 4.745, 1.086], [8.931, 5.994, 5.701], [4.311, 8.219, 1.362], [4.353, 7.532, 6.932], [0.305, 2.342, 5.156], [7.611, 6.189, 9.079], [2.745, 5.222, 1.527], [0.036, 5.274, 1.423], [3.937, 4.904, 3.636], [0.218, 0.239, 2.647], [4.953, 4.234, 2.955], [7.339, 0.334, 1.858], [5.275, 4.652, 5.652], [8.05, 7.174, 1.996], [1.736, 7.516, 6.973], [8.629, 8.485, 0.197], [5.06, 4.547, 1.604], [6.76, 6.977, 6.815], [2.125, 6.532, 3.405], [7.396, 4.028, 1.673]], "N": [[4.13, 8.546, 7.975], [3.64, 1.664, 1.702], [9.351, 3.568, 7.417], [2.659, 3.432, 6.805], [5.185, 0.402, 3.634], [1.762, 2.887, 0.067], [4.394, 2.068, 8.623], [6.814, 0.767, 7.879], [4.985, 1.746, 6.09], [4.546, 8.355, 5.737], [2.504, 0.838, 6.476], [5.463, 7.151, 3.295], [0.014, 0.291, 7.144], [1.263, 3.157, 2.715], [7.341, 0.415, 5.183], [6.242, 1.043, 1.235], [3.143, 2.172, 4.299], [1.101, 0.972, 2.061], [8.764, 1.775, 0.105], [8.755, 4.024, 1.006], [2.181, 0.187, 9.146], [6.814, 3.249, 8.559]], "Si": [[9.026, 0.51, 5.465], [1.557, 3.85, 8.048], [2.419, 1.94, 2.811], [3.075, 8.057, 0.055], [4.074, 0.294, 6.676], [4.842, 1.898, 4.307], [6.727, 1.438, 6.313], [2.945, 1.675, 0.127], [5.813, 8.374, 4.564], [4.258, 3.027, 7.221], [0.449, 2.475, 1.285], [4.814, 0.457, 1.984], [8.448, 3.247, 8.794], [8.413, 0.466, 8.481], [2.093, 2.257, 5.653], [1.612, 9.287, 7.55], [6.045, 1.725, 9.062]]}}, "structure_relaxed_by_dft": {"cubic_cell_side_angstrom": 9.38, "positions_angstrom": {"C": [[1.458, 7.496, 2.58], [6.977, 7.361, 5.376], [7.236, 3.193, 2.705], [4.055, 5.161, 5.029], [0.794, 8.493, 3.339], [4.065, 5.506, 8.959], [3.02, 6.675, 6.969], [8.981, 3.503, 6.034], [5.348, 5.646, 8.276], [8.29, 6.536, 3.243], [1.455, 7.226, 1.075], [3.051, 5.936, 5.632], [5.478, 6.774, 7.313], [6.025, 3.394, 3.628], [7.274, 3.344, 6.057], [1.379, 7.611, 5.51], [0.718, 8.577, 4.74], [6.295, 3.927, 5.025], [8.97, 6.376, 7.115], [5.405, 4.459, 7.107], [0.725, 6.687, 8.033], [9.271, 4.449, 3.921], [1.494, 5.696, 0.875], [2.971, 6.169, 8.379], [4.831, 7.443, 2.239], [7.866, 8.444, 1.362], [7.753, 6.61, 7.667], [6.604, 3.732, 7.276], [8.412, 2.341, 2.897], [1.621, 5.612, 8.687], [8.039, 6.753, 4.741], [2.884, 5.485, 2.876], [0.186, 3.01, 3.718], [2.149, 6.659, 4.813], [9.082, 5.396, 2.927], [6.435, 5.555, 9.289], [3.928, 4.974, 0.846], [9.21, 4.744, 5.262], [0.204, 7.373, 0.103], [8.271, 0.92, 2.704], [8.62, 6.399, 0.778], [6.311, 4.757, 1.079], [8.916, 6.035, 5.697], [4.315, 8.176, 1.307], [4.294, 7.514, 6.927], [0.36, 2.402, 5.159], [7.586, 6.201, 9.05], [2.729, 5.226, 1.535], [0.024, 5.284, 1.416], [3.939, 4.887, 3.636], [0.234, 0.258, 2.677], [4.952, 4.203, 2.961], [7.357, 0.338, 1.886], [5.26, 4.634, 5.645], [8.044, 7.18, 1.987], [1.712, 7.52, 6.991], [8.638, 8.498, 0.204], [5.053, 4.524, 1.597], [6.708, 6.993, 6.781], [2.103, 6.534, 3.415], [7.398, 4.036, 1.65]], "N": [[4.144, 8.549, 7.963], [3.651, 1.613, 1.709], [0.006, 3.59, 7.428], [2.698, 3.436, 6.842], [5.164, 0.31, 3.65], [1.75, 2.876, 0.091], [4.413, 2.046, 8.651], [6.835, 0.765, 7.896], [5.025, 1.721, 6.11], [4.448, 8.311, 5.715], [2.535, 0.869, 6.505], [5.431, 7.059, 3.219], [0.046, 0.344, 7.155], [1.319, 3.168, 2.75], [7.443, 0.535, 5.162], [6.248, 1.039, 1.269], [3.192, 2.127, 4.31], [1.122, 0.959, 2.039], [8.742, 1.781, 0.117], [8.739, 4.048, 0.978], [2.185, 0.173, 9.15], [6.831, 3.242, 8.516]], "Si": [[9.096, 0.575, 5.473], [1.592, 3.858, 8.084], [2.443, 1.925, 2.819], [3.06, 8.029, 0.019], [4.089, 0.278, 6.662], [4.89, 1.84, 4.319], [6.774, 1.441, 6.333], [2.936, 1.667, 0.14], [5.617, 8.214, 4.492], [4.279, 3.004, 7.252], [0.375, 2.479, 1.376], [4.826, 0.404, 1.98], [8.472, 3.251, 8.791], [8.435, 0.481, 8.488], [2.138, 2.285, 5.665], [1.632, 9.298, 7.554], [6.071, 1.727, 9.098]]}}, "notes_on_the_results": {"known_limit": "A later test found that the cells of amorphous C₆₁N₂₂Si₁₇ at 3.055 g/cm³ (a packing of 94) have partly unmixed. On average, C is 88% of the atoms in a cell's richer half and 31% in the other, where a random mix would give about 69% and 53%. The means over the cells may therefore depend on their size, and needn't be a uniform film's. "}, "run_times": ["melt and quenches on learned NEPs in LAMMPS, and an anneal on PET-MAD-S 1.6, 6 runs (100 atoms): 5,034 to 5,459 s each on 4 vCPUs (AMD EPYC).", "r²SCAN+rVV10 relaxation in VASP, 4 runs (100 atoms): 281 to 449 s each on 16 vCPUs (AMD EPYC, Intel Xeon).", "r²SCAN response to a field in VASP, 2 runs (100 atoms): 1,363 to 1,969 s each on 16 vCPUs (AMD EPYC).", "r²SCAN+rVV10 force constants in VASP (100 atoms): 481 s on 16 vCPUs (AMD EPYC).", "r²SCAN+rVV10 elastic constants in VASP, 4 runs (100 atoms): 570 to 691 s each on 16 vCPUs (AMD EPYC).", "HSE06 levels in VASP, 2 runs (100 atoms): 55 to 97 s each on 16 vCPUs (AMD EPYC, Intel Xeon).", "r²SCAN optical spectrum in VASP, 2 runs (100 atoms): 278 to 356 s each on 16 vCPUs (AMD EPYC).", "r²SCAN+rVV10 force constants in VASP, with no result: 358 s on 16 vCPUs (AMD EPYC)."]}